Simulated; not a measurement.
{"formula": "Sc4AuC3", "space_group": "P6_3/mmc", "property": "Bader charges", "method": {"name": "r²SCAN, with Bader's analysis of the density", "program": "our DFT code", "known_error": "In our tests on over 100 crystals, our DFT code's and VASP's mean charges of an element differed by 0.01 e in the median, and by about 0.3 e at most, in perchlorates, where our DFT code's match a calculation with all the electrons."}, "notes": ["Sites are numbered by element in the order of the structure's list, and are given only where an element's atoms differ by 0.05 e or more.", "A Bader charge is not an oxidation state: in a salt it's usually smaller, and in an alloy it also counts how the atoms share the space.", "Our own script averages the atoms' charges, and gives any maximum of the density on a bond between two like atoms of a non-metal or metalloid to those atoms.", "Electrons between the atoms, as in an electride, count as an atom's unless the density has a maximum there.", "The values leave out spin–orbit coupling."], "structure": {"cell": {"a": 3.342, "c": 24.596}, "sites": [["Sc", "4e", 0, 0, 0.158], ["Sc", "4f", "1/3", "2/3", 0.0554], ["Au", "2c", "1/3", "2/3", 0.25], ["C", "2a", 0, 0, 0], ["C", "4f", "1/3", "2/3", 0.615]], "relaxed_in": "r²SCAN", "starting_structure": "a calculated one from the Open Quantum Materials Database"}, "values": {"mean_charges_e": {"Sc": 1.71, "Au": -0.88, "C": -1.99}, "charges_of_unlike_sites_e": {"Sc1": 1.66, "Sc2": 1.76, "C1": -1.86, "C2": -2.06}, "mean_basin_volumes_Å3": {"Sc": 9.9, "Au": 27.4, "C": 17.3}}, "ground_state": {"method": "r²SCAN", "program": "our DFT code", "energy_above_hull_meV_per_atom": 99, "magnetic_order": "none"}, "run_times": {"this_property": ["Our DFT code, r²SCAN single point with Bader charges (16 atoms, 450 k-points): 51 s on 4 vCPUs (Intel Xeon)."]}}